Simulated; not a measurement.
{"material": "amorphous Er₀.₇Si₀.₃O₁.₆₅ on monolayer WS₂", "family": "amorphous insulators on monolayer channels", "design": {"channel": "WS2", "host": "Er", "guest": "Si", "share": 0.3, "nitrogen": 0}, "what": "one periodic stack of amorphous Er₀.₇Si₀.₃O₁.₆₅ and monolayer WS₂, with two interfaces", "formula": "Er30W12H8O75S24Si13", "method": "A stack is periodic, with one perfect trigonal prismatic sheet of 12 formula units between the two faces of a film of the insulator. The film was melted and quenched alone by the learned potential PET-MAD, with every mass set to 25 u, and four hydrogens on each face, which extra anions balance (two H₂O in an oxide). Restraints kept it within 21 Å, the anions apart, and each hydrogen on an anion near its face. That potential, with D3's dispersion, laid the sheet on the film and set the stack's height. Then r²SCAN+rVV10 relaxed its atoms for up to about eight steps at Γ, and r²SCAN at one other k-point lined up the sheet and the film's middle by the potentials at their atoms. The insulator's edges are medians over 6 cells of the glass alone, which PET-MAD quenched and r²SCAN relaxed. They are from PBE0 with 1/ε∞ of exact exchange, in one snapshot of PET-MAD's zero-point and 300 K vibrations. The sheet is cut from the 2H crystal, as r²SCAN+rVV10 relaxes that. Its edges are the free sheet's in HSE06, each moved as spin–orbit coupling moves r²SCAN's. The code is our DFT code, but for the crystal, the spin–orbit shifts and the glass's ε∞, which are VASP's.", "check_against_measurements": {"summary": "This method failed its check, against 20 barriers for holes by photoemission on MoS₂ and WS₂ of one or more layers. A change of insulator was 1.31 eV off (root mean square), where 0.5 was allowed and predicting no change gives 1.28. The values were 1.0 eV off, and the worst, one each of TiO₂ and ZnO, 2.5 eV. Three changes of channel on silica were 0.95 eV off, against 0.57. Six conduction edges by internal photoemission were from 0.4 eV too low to 1.4 eV too high. These figures are from before hydrogen was tethered to the anions in the melt. The channel's gap, which the barrier for electrons subtracts, is unchecked, as are the density, the permittivity and the bonds.", "properties": {}}, "known_limit": "Where our DFT code holds a lanthanide's 4f shell in the core, it uses pslibrary's PAW files with an added f projector. That projector was set by agreement with VASP, so a repeat in VASP isn't wholly independent.", "caveats": ["The barriers rest on the dipoles of the film's faces, which the potential and the assumed amount of hydrogen set, and the standard errors leave that out. The potential feels no long-range field, and nothing keeps a film unpolarised. So a stack's barriers are for the film's middle, between faces whose own can differ by 2 eV. An insulator that is grown on a sheet may meet it quite differently, and its screening of the sheet's gap isn't included.", "A stack has a gap if r²SCAN gives it over 0.3 eV at its one k-point. The others are averaged in, and the mean is unsound if they are the majority.", "The learned potential treated Er as Y. DFT has Er with its 4f shell in the core, so the edges leave out any 4f levels.", "By our own rule, a cell is partly crystallised if its cations' strongest Bragg peak is over half a perfect crystal's. Glassy ones have 0.15 to 0.4 of it, and some lie between.", "The hybrid's gaps of these glasses can miss those of real films by about 2 eV either way. Silica's is 9.9 eV against a measured 8.9 (Afanas'ev and Stesmans, 2000).", "The quick quench leaves defects in some films, such as molecules of water, or silicon with under four anions."], "this_stack": {"electron_barrier_ev": 2.493, "hole_barrier_ev": 1.898, "r2scan_gap_at_one_k_point_ev": 2.009}, "mean_of_all_stacks": {"electron_barrier_ev": 2.783, "hole_barrier_ev": 1.609, "percent_with_a_gap": 100.0}, "partly_crystallised": false, "strongest_bragg_peak_of_the_cations": 0.269, "closest_pair_across_without_hydrogen": {"atoms": "S–O", "angstrom": 3.1}, "hydrogens_on_no_anion": 0, "quench_ps": 14.7, "structure_from_learned_potential": {"lattice_angstrom": [[10.97, 0.0, 0.0], [-5.485, 9.5, 0.0], [0.0, 0.0, 24.007]], "sites_fractional": [["W", 0.1675, 0.654, 0.0658], ["S", 0.8353, 0.3212, 0.0015], ["S", 0.8333, 0.3222, 0.1314], ["W", 0.3343, 0.9865, 0.0657], ["S", 0.001, 0.6545, 0.0005], ["S", 0.0006, 0.6545, 0.1307], ["W", 0.167, 0.1549, 0.0663], ["S", 0.8337, 0.8216, 0.0005], ["S", 0.834, 0.8204, 0.131], ["W", 0.3329, 0.4875, 0.066], ["S", 0.0003, 0.1546, 0.0017], ["S", 0.0, 0.1553, 0.1314], ["W", 0.4995, 0.82, 0.0666], ["S", 0.1662, 0.4865, 0.0009], ["S", 0.1666, 0.4879, 0.1316], ["W", 0.5006, 0.3216, 0.066], ["S", 0.1666, 0.9877, 0.0015], ["S", 0.1682, 0.987, 0.1297], ["W", 0.6674, 0.6553, 0.0656], ["S", 0.3336, 0.3206, 0.0009], ["S", 0.3328, 0.3215, 0.1309], ["W", 0.8336, 0.9868, 0.0666], ["S", 0.4995, 0.6539, 0.001], ["S", 0.5006, 0.6529, 0.1317], ["W", 0.6682, 0.1545, 0.0661], ["S", 0.334, 0.8201, 0.0006], ["S", 0.3327, 0.8206, 0.1312], ["W", 0.835, 0.488, 0.0655], ["S", 0.5008, 0.1541, 0.0014], ["S", 0.5006, 0.1537, 0.1302], ["W", 0.9993, 0.8201, 0.0658], ["S", 0.6671, 0.488, 0.0009], ["S", 0.6704, 0.4903, 0.1297], ["W", 0.0006, 0.3217, 0.0667], ["S", 0.6671, 0.9865, 0.0013], ["S", 0.6672, 0.9877, 0.1317], ["O", 0.0202, 0.2729, 0.3764], ["O", 0.1249, 0.7477, 0.3008], ["Er", 0.8524, 0.8897, 0.58], ["O", 0.4204, 0.9176, 0.3116], ["O", 0.1351, 0.1283, 0.43], ["Er", 0.8158, 0.3058, 0.408], ["O", 0.8027, 0.8484, 0.6724], ["Er", 0.5086, 0.5548, 0.5196], ["Er", 0.0718, 0.5205, 0.311], ["O", 0.6039, 0.9639, 0.6539], ["O", 0.0727, 0.416, 0.6571], ["Er", 0.1235, 0.6957, 0.4624], ["Si", 0.2616, 0.88, 0.3307], ["O", 0.5084, 0.9258, 0.8431], ["Si", 0.4533, 0.3831, 0.6206], ["O", 0.6813, 0.3497, 0.4753], ["Er", 0.9074, 0.0416, 0.413], ["O", 0.2893, 0.139, 0.7665], ["O", 0.1827, 0.5357, 0.8709], ["O", 0.4876, 0.9713, 0.4993], ["O", 0.001, 0.3084, 0.7539], ["O", 0.6727, 0.3074, 0.8953], ["O", 0.0035, 0.0104, 0.7406], ["Si", 0.12, 0.7625, 0.7386], ["O", 0.593, 0.4409, 0.5809], ["O", 0.372, 0.6414, 0.5142], ["Si", 0.1467, 0.3983, 0.4165], ["Si", 0.5753, 0.9427, 0.7196], ["Er", 0.7156, 0.9526, 0.8486], ["O", 0.8638, 0.9925, 0.3205], ["O", 0.7015, 0.1086, 0.3658], ["O", 0.8895, 0.6887, 0.6004], ["O", 0.3405, 0.5052, 0.7763], ["O", 0.2834, 0.5834, 0.2674], ["O", 0.8466, 0.8327, 0.8309], ["Er", 0.4248, 0.3767, 0.7538], ["O", 0.2937, 0.4648, 0.3828], ["O", 0.5527, 0.0764, 0.7335], ["O", 0.9097, 0.6561, 0.4738], ["O", 0.1842, 0.8699, 0.6854], ["O", 0.2036, 0.29, 0.6927], ["O", 0.8443, 0.1758, 0.473], ["Er", 0.5222, 0.6067, 0.3827], ["O", 0.5745, 0.8266, 0.387], ["O", 0.4113, 0.0061, 0.596], ["Er", 0.9732, 0.8479, 0.3028], ["O", 0.8537, 0.4523, 0.342], ["O", 0.1025, 0.0015, 0.5939], ["Si", 0.8614, 0.9852, 0.7107], ["O", 0.628, 0.7233, 0.5758], ["O", 0.5158, 0.4368, 0.3319], ["O", 0.8477, 0.4151, 0.812], ["Er", 0.3708, 0.6795, 0.8294], ["O", 0.4562, 0.7881, 0.7384], ["Er", 0.5999, 0.1752, 0.6444], ["O", 0.1788, 0.8547, 0.7947], ["O", 0.3302, 0.373, 0.5777], ["O", 0.7256, 0.5562, 0.8592], ["Er", 0.4988, 0.9727, 0.4093], ["O", 0.4872, 0.4997, 0.6699], ["Er", 0.9245, 0.4578, 0.7236], ["Er", 0.0887, 0.9921, 0.8209], ["O", 0.2996, 0.6814, 0.6175], ["Er", 0.1232, 0.7907, 0.5995], ["O", 0.4817, 0.1764, 0.4069], ["O", 0.8122, 0.1673, 0.8842], ["O", 0.0369, 0.1494, 0.8594], ["O", 0.4054, 0.1652, 0.5124], ["Si", 0.3815, 0.0101, 0.5309], ["Si", 0.7068, 0.4059, 0.8384], ["Si", 0.706, 0.6758, 0.8246], ["O", 0.5771, 0.6939, 0.2876], ["O", 0.7317, 0.9753, 0.7512], ["O", 0.8959, 0.8161, 0.3897], ["O", 0.9209, 0.1282, 0.6719], ["O", 0.672, 0.6511, 0.4527], ["O", 0.2633, 0.8375, 0.3972], ["O", 0.0036, 0.2082, 0.5597], ["Si", 0.5145, 0.2747, 0.4619], ["O", 0.9483, 0.6722, 0.7269], ["O", 0.445, 0.3732, 0.4527], ["O", 0.224, 0.0061, 0.3279], ["O", 0.7825, 0.2621, 0.5725], ["Er", 0.6371, 0.9221, 0.308], ["Er", 0.7433, 0.6204, 0.6767], ["O", 0.7483, 0.4068, 0.6688], ["Si", 0.0521, 0.2806, 0.6936], ["Er", 0.4267, 0.0682, 0.8105], ["O", 0.0814, 0.5066, 0.4142], ["O", 0.4227, 0.2403, 0.6534], ["O", 0.0499, 0.5797, 0.5452], ["Er", 0.0137, 0.3478, 0.8447], ["O", 0.8914, 0.8936, 0.4883], ["O", 0.6573, 0.6046, 0.763], ["O", 0.5176, 0.3498, 0.2307], ["Er", 0.0143, 0.1902, 0.2773], ["Er", 0.1959, 0.081, 0.6799], ["O", 0.5664, 0.315, 0.8008], ["O", 0.5872, 0.7099, 0.8516], ["O", 0.977, 0.3528, 0.256], ["Er", 0.1736, 0.1783, 0.519], ["Er", 0.3998, 0.4618, 0.2574], ["O", 0.7952, 0.6655, 0.2703], ["Er", 0.3097, 0.5862, 0.6955], ["Er", 0.7005, 0.4539, 0.2885], ["Er", 0.5068, 0.834, 0.573], ["O", 0.0222, 0.0063, 0.2354], ["Er", 0.1771, 0.4825, 0.5636], ["Er", 0.8127, 0.483, 0.5526], ["O", 0.1565, 0.6344, 0.7386], ["O", 0.2826, 0.067, 0.8771], ["O", 0.2332, 0.2768, 0.2906], ["Er", 0.31, 0.2233, 0.3673], ["Si", 0.8434, 0.7506, 0.4512], ["O", 0.1658, 0.3686, 0.4807], ["O", 0.7396, 0.0024, 0.5572], ["O", 0.2212, 0.886, 0.5176], ["Si", 0.8419, 0.1661, 0.5416], ["H", 0.1064, 0.0313, 0.2146], ["H", 0.6662, 0.69, 0.2783], ["H", 0.3353, 0.6839, 0.2625], ["H", 0.5009, 0.2925, 0.1982], ["H", 0.2782, 0.036, 0.9149], ["H", 0.0423, 0.1474, 0.8996], ["H", 0.7467, 0.198, 0.8957], ["H", 0.6154, 0.3202, 0.9223]]}, "structure_after_r2scan": {"lattice_angstrom": [[10.97, 0.0, 0.0], [-5.485, 9.5, 0.0], [0.0, 0.0, 24.007]], "sites_fractional": [["W", 0.1713, 0.6781, 0.0675], ["S", 0.84, 0.3452, 0.0024], ["S", 0.8386, 0.346, 0.1333], ["W", 0.3381, 0.0113, 0.0673], ["S", 0.0049, 0.6783, 0.0018], ["S", 0.0043, 0.6781, 0.1328], ["W", 0.1708, 0.1784, 0.0674], ["S", 0.838, 0.8456, 0.0014], ["S", 0.8368, 0.8439, 0.1326], ["W", 0.337, 0.5124, 0.0671], ["S", 0.005, 0.1791, 0.0021], ["S", 0.0046, 0.1785, 0.1331], ["W", 0.5043, 0.845, 0.0675], ["S", 0.1706, 0.5117, 0.0018], ["S", 0.1712, 0.5122, 0.1333], ["W", 0.5051, 0.3463, 0.0673], ["S", 0.1703, 0.0112, 0.0023], ["S", 0.1717, 0.0111, 0.1322], ["W", 0.6713, 0.6785, 0.0666], ["S", 0.3376, 0.3454, 0.0019], ["S", 0.3366, 0.3458, 0.1322], ["W", 0.8383, 0.0115, 0.0675], ["S", 0.5037, 0.6787, 0.0016], ["S", 0.5049, 0.6781, 0.1326], ["W", 0.6725, 0.1793, 0.0676], ["S", 0.3378, 0.8446, 0.0018], ["S", 0.3378, 0.8449, 0.1329], ["W", 0.8383, 0.5116, 0.067], ["S", 0.505, 0.1788, 0.0026], ["S", 0.5049, 0.1789, 0.1327], ["W", 0.0037, 0.8444, 0.0673], ["S", 0.6716, 0.5115, 0.0014], ["S", 0.673, 0.5134, 0.132], ["W", 0.0055, 0.3459, 0.068], ["S", 0.6713, 0.0117, 0.0022], ["S", 0.6717, 0.0116, 0.133], ["O", 0.997, 0.2656, 0.3792], ["O", 0.1124, 0.7422, 0.302], ["Er", 0.8709, 0.8997, 0.578], ["O", 0.4145, 0.9064, 0.3152], ["O", 0.1258, 0.1218, 0.4323], ["Er", 0.7934, 0.2991, 0.4084], ["O", 0.8123, 0.8409, 0.6686], ["Er", 0.5485, 0.5494, 0.5215], ["Er", 0.0485, 0.513, 0.3106], ["O", 0.6093, 0.9574, 0.6462], ["O", 0.0898, 0.4108, 0.6465], ["Er", 0.0844, 0.6958, 0.4574], ["Si", 0.2537, 0.8675, 0.3325], ["O", 0.5086, 0.911, 0.8339], ["Si", 0.457, 0.3772, 0.6209], ["O", 0.6752, 0.3501, 0.481], ["Er", 0.9005, 0.0499, 0.4235], ["O", 0.2923, 0.1272, 0.7626], ["O", 0.1861, 0.5237, 0.8613], ["O", 0.489, 0.9616, 0.502], ["O", 0.0069, 0.302, 0.7435], ["O", 0.6825, 0.293, 0.8897], ["O", 0.0112, 0.0065, 0.7375], ["Si", 0.122, 0.7511, 0.7344], ["O", 0.6026, 0.432, 0.5846], ["O", 0.4127, 0.6285, 0.5008], ["Si", 0.1207, 0.401, 0.4147], ["Si", 0.5788, 0.9316, 0.7118], ["Er", 0.7111, 0.9348, 0.8382], ["O", 0.8554, 0.9747, 0.337], ["O", 0.6888, 0.0982, 0.371], ["O", 0.901, 0.6778, 0.6041], ["O", 0.3424, 0.4934, 0.7692], ["O", 0.257, 0.5904, 0.2641], ["O", 0.8489, 0.8243, 0.8252], ["Er", 0.4275, 0.3656, 0.7494], ["O", 0.2567, 0.4815, 0.3736], ["O", 0.5507, 0.0619, 0.7267], ["O", 0.8779, 0.6406, 0.4906], ["O", 0.1827, 0.8592, 0.6815], ["O", 0.2106, 0.2779, 0.6872], ["O", 0.8423, 0.1873, 0.4742], ["Er", 0.4741, 0.6085, 0.4048], ["O", 0.5631, 0.8295, 0.3998], ["O", 0.3982, 0.9932, 0.5983], ["Er", 0.9665, 0.8448, 0.3116], ["O", 0.8255, 0.4337, 0.3385], ["O", 0.1087, 0.9921, 0.5913], ["Si", 0.8708, 0.9793, 0.7057], ["O", 0.6516, 0.7212, 0.5754], ["O", 0.4775, 0.4331, 0.3527], ["O", 0.8493, 0.3975, 0.8045], ["Er", 0.3746, 0.6654, 0.8213], ["O", 0.4639, 0.775, 0.7305], ["Er", 0.5989, 0.165, 0.6412], ["O", 0.185, 0.8462, 0.7898], ["O", 0.3426, 0.3751, 0.5758], ["O", 0.7319, 0.5435, 0.8533], ["Er", 0.4831, 0.969, 0.4123], ["O", 0.4912, 0.4949, 0.6691], ["Er", 0.9301, 0.4508, 0.7186], ["Er", 0.0977, 0.9853, 0.8159], ["O", 0.3294, 0.6725, 0.6085], ["Er", 0.1248, 0.7891, 0.596], ["O", 0.488, 0.1805, 0.4094], ["O", 0.8275, 0.1489, 0.8721], ["O", 0.0847, 0.1672, 0.8514], ["O", 0.4014, 0.1495, 0.5145], ["Si", 0.3768, 0.9938, 0.5325], ["Si", 0.7105, 0.3908, 0.8327], ["Si", 0.7109, 0.6637, 0.8194], ["O", 0.5419, 0.6826, 0.3059], ["O", 0.7373, 0.9696, 0.744], ["O", 0.9357, 0.7861, 0.3992], ["O", 0.9313, 0.1174, 0.6637], ["O", 0.6663, 0.6398, 0.4434], ["O", 0.2537, 0.8207, 0.3986], ["O", 0.0057, 0.1841, 0.5529], ["Si", 0.5087, 0.2672, 0.4671], ["O", 0.9495, 0.6591, 0.7263], ["O", 0.422, 0.3518, 0.4633], ["O", 0.2256, 1.0, 0.3322], ["O", 0.7897, 0.2513, 0.5765], ["Er", 0.6312, 0.9113, 0.3205], ["Er", 0.7482, 0.615, 0.673], ["O", 0.7589, 0.3987, 0.663], ["Si", 0.0618, 0.274, 0.6838], ["Er", 0.4265, 0.0536, 0.8035], ["O", 0.0428, 0.4979, 0.416], ["O", 0.4273, 0.2345, 0.6539], ["O", 0.063, 0.582, 0.5404], ["Er", 0.0259, 0.3345, 0.8335], ["O", 0.8709, 0.8825, 0.4855], ["O", 0.6608, 0.5917, 0.7581], ["O", 0.5041, 0.398, 0.2427], ["Er", 0.999, 0.1751, 0.2903], ["Er", 0.203, 0.0715, 0.6766], ["O", 0.5656, 0.3003, 0.7971], ["O", 0.5886, 0.6956, 0.8453], ["O", 0.9878, 0.3428, 0.2591], ["Er", 0.1938, 0.1937, 0.5158], ["Er", 0.3578, 0.4638, 0.2835], ["O", 0.7727, 0.6767, 0.2873], ["Er", 0.3169, 0.5762, 0.6888], ["Er", 0.6644, 0.4698, 0.3084], ["Er", 0.5276, 0.8243, 0.5662], ["O", 0.0058, 0.0009, 0.2435], ["Er", 0.2025, 0.497, 0.555], ["Er", 0.8245, 0.4727, 0.5599], ["O", 0.1623, 0.6253, 0.7303], ["O", 0.2871, 0.0463, 0.8728], ["O", 0.212, 0.2541, 0.3034], ["Er", 0.2996, 0.2041, 0.3731], ["Si", 0.8347, 0.7374, 0.4532], ["O", 0.1636, 0.3743, 0.4756], ["O", 0.7464, 0.995, 0.552], ["O", 0.2192, 0.8735, 0.5137], ["Si", 0.8469, 0.1613, 0.5412], ["H", 0.0957, 0.0351, 0.2255], ["H", 0.633, 0.6827, 0.2967], ["H", 0.3161, 0.6915, 0.2662], ["H", 0.4866, 0.3385, 0.211], ["H", 0.2831, 0.9973, 0.9066], ["H", 0.1029, 0.173, 0.8911], ["H", 0.7651, 0.1832, 0.8841], ["H", 0.6093, 0.287, 0.9138]]}, "definitions": "The barrier for holes is the channel's valence edge less the insulator's, and that for electrons is the insulator's conduction edge less the channel's. By our own rule, the glass's valence edge passes over one filled level for every 20 anions, which in oxides usually puts it 0.2 to 0.7 eV under the highest, and with nitrogen can put it further. Its conduction edge passes over up to as many empty levels that are spread over fewer than ten atoms.", "run_times": ["r²SCAN and HSE06 on the channel in our DFT code, 2 runs (3 to 12 atoms): 22 to 28 s each on 16 vCPUs (AMD EPYC, Intel Xeon).", "melt, quench and vibrations of the glass with PET-MAD, 6 runs (106 atoms): 1,964 to 2,140 s each on 4 vCPUs (AMD EPYC).", "r²SCAN relaxation of the glass in our DFT code, 6 runs (106 atoms): 131 to 493 s each on 16 vCPUs (AMD EPYC, Intel Xeon).", "levels of the glass in our DFT code, once with HSE06 and twice with dielectric-dependent PBE0, 6 runs (106 atoms): 230 to 406 s each on 16 vCPUs (AMD EPYC, Intel Xeon).", "melt and quench of the film with PET-MAD, 16 runs (126 atoms): 1,386 to 2,159 s each on 4 vCPUs (AMD EPYC).", "relaxation of the sheet on the film with PET-MAD and D3, 16 runs (162 atoms): 389 to 537 s each on 4 vCPUs (AMD EPYC).", "r²SCAN+rVV10 relaxation of the stack in our DFT code, 16 runs (162 atoms): 60 to 355 s each on 16 vCPUs (AMD EPYC, Intel Xeon)."]}